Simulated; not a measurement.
{"formula": "Ba2Hg3Sn", "space_group": "Cm", "property": "optical response and colour of a metal", "method": {"name": "r²SCAN", "program": "dft", "known_error": "In our tests on 21 metals, its reflectance near 633 nm missed the measured one by 4 percentage points in the median, but by 19 to 28 in copper, TiN and AuAl₂, and in an earlier test by 38 in VN."}, "notes": ["The spectrum is that of independent particles, without local fields or spin–orbit coupling. The free electrons' damping isn't calculated, but taken as 0.1 eV. The transitions between bands are smeared by 0.1 eV, and their lifetimes, which would smooth peaks and dips, are left out.", "A reflectance is a flat surface's at normal incidence, and the colour is that of its mirror reflection in daylight. They and ε are means over polarisations. The film is free-standing and has that mean ε, and the sunlight is AM1.5G. The sphere is far smaller than the wavelength, and a value for a range is a mean over photon energy.", "The lowest plasmon is taken as the first energy at which ε₁ rises through zero with an ε₂ under 2, or under 5 if that zero is sharp. The strongest peak of energy loss can lie far higher. Over 8 eV ε₁ often grazes zero, so the plasmon can be many eV wide, and another zero could have counted. Its energy hasn't been tested against measurement."], "values": {"unscreened_plasma_energy_of_free_electrons_eV": 2.39, "least_unscreened_plasma_energy_over_polarisations_eV": 1.81, "polarisation_of_plasmon_and_onset": "in the direction in which the crystal conducts best", "lowest_plasmon_eV": 8.68, "interband_onset_eV": null, "reflectance_percent": {"450 nm": 53, "550 nm": 52, "633 nm": 56, "650 nm": 56}, "permittivity_at_633_nm": {"ε1": -1.7, "ε2": 21}, "interband_ε2": {"0.5 eV": 25, "0.75 eV": 25, "1 eV": 25, "1.25 eV": 33, "1.5 eV": 26, "2 eV": 20, "3 eV": 11, "5 eV": 4.0}, "plasmonic_quality_−ε1/ε2_at_633_nm": 0.08, "colour_CIELAB": {"L*": 78, "a*": 3, "b*": 1, "C*": 3}, "sunlight_absorbed_by_an_opaque_piece_percent": 46, "daylight_through_a_10_nm_film_percent": 26, "width_of_hyperbolic_range_eV": 0.0, "absorption_of_a_small_sphere_in_water_um2_per_um3": {"400 to 700 nm": 18, "700 to 1350 nm": 4.3}, "mean_interband_ε2_from_800_to_2500_nm": 27}, "structure": {"cell": {"a": 12.161, "b": 5.145, "c": 8.323, "beta": 132.63}, "sites": [["Ba", "2a", 0, 0, 0], ["Ba", "2a", 0.0603, 0, 0.5721], ["Hg", "2a", 0.3571, 0, 0.5609], ["Hg", "2a", 0.6939, 0, 0.4142], ["Hg", "2a", 0.692, 0, 0.9795], ["Sn", "2a", 0.368, 0, 0.1724]], "relaxed_in": "r²SCAN", "starting_structure": "a calculated one from the Alexandria database"}, "ground_state": {"method": "r²SCAN", "program": "dft", "energy_above_hull_meV_per_atom": 0, "magnetic_order": "none"}, "notes_on_the_results": {"notes": ["The free electrons' plasma energy is 2.39 eV (2.9 along b, 2.4 at 18° from c and 1.8 at 61° from a). The plasmon is given for light polarised in the direction in which the crystal conducts best. That polarisation's ε₁ first rises through zero at 0.51 eV, but with an ε₂ of 28 that is too damped to count as a plasmon. The lowest zero that is sharp, or has little loss, is the plasmon at 8.68 eV.", "Up to 8 eV, the mean ε₂ of the transitions between bands has a local peak of 33 at 1.2 eV. For light polarised in the direction in which the crystal conducts best, the ε₂ of the transitions between bands is already over 1 at 0.3 eV, the lowest energy that is looked at, so no onset is given. A clear window, in which it stays under 1 just above the plasmon, is looked for only where the plasmon lies under 5 eV.", "At 633 nm, depending on the polarisation, the reflectance runs from 51 to 60%, a contrast of 8 points by the unrounded values.", "The absorption of a small sphere of it in water has no strong, clear peak between 0.5 and 5 eV, but rises to 119 μm² per μm³ by 5 eV. The sphere's plasmon needs ε₁ near −3.5 and a small ε₂.", "From 2.37 eV to 3.14 eV, ε₁ is negative for one polarisation and positive for another, and that is the widest of several such stretches. But to count as hyperbolic it has to be larger in size than ε₂ in both, and no such range is 0.05 eV wide. Within that stretch it comes nearest at 2.60 eV, where ε is −5.0 + 17i perpendicular to the bc plane and 1.6 + 11i along c."]}, "run_times": {"this_property": ["r²SCAN single point with independent-particle optics (6 atoms, 320 k-points, 80-point k-mesh for the optics, 111 bands, k·p interpolation between the k-points): 2.8 min on 4 vCPUs (Intel Xeon)."]}}